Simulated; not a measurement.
{"formula": "Na2LiAcBr6", "space_group": "R3", "property": "relaxed structure and formation energy", "method": {"name": "r²SCAN+rVV10", "program": "dft", "known_error": "On compounds with a large volume per atom in our tests, it missed measured formation enthalpies by 0.06 eV per atom and volumes by 1.7% on average."}, "notes": ["A learned potential took the relaxation's first steps, and DFT finished it. No distortion of lower symmetry was looked for, except any that an order of spins or orbitals brings, so the crystal may be unstable against one.", "The values with spin–orbit coupling rest on a further run, with no atom moved. All the others leave it out.", "The hull is built from a list of measured and predicted phases of these elements, in the same method. Most of those were relaxed by a learned potential and then loosely by DFT, which in a few left the potential's cell as it was.", "A label such as Na1 counts that element's sites, in the structure's order.", "The formation energy is relative to bcc Na, bcc Li, fcc Ac and solid Br₂.", "Our list of phases has no other structure of this formula, so none was compared.", "Actinium has no stable isotope, so this crystal is radioactive.", "The gap of a halide in r²SCAN+rVV10 is typically 25 to 35% too narrow, by our tests.", "With spin–orbit coupling a gap in r²SCAN+rVV10 is usually too narrow, so it needn't be nearer the real one than the gap without."], "structure": {"cell": {"a": 7.334, "c": 19.851}, "sites": [["Na", "3a", 0, 0, 0], ["Na", "3a", 0, 0, 0.4973], ["Li", "3a", 0, 0, 0.6965], ["Ac", "3a", 0, 0, 0.196], ["Br", "9b", 0.0224, 0.6835, 0.7633], ["Br", "9b", 0.0343, 0.3748, 0.2691]], "relaxed_in": "r²SCAN+rVV10", "before_relaxation": {"source": "a calculated one from the Alexandria database", "space_group": "R3", "cell": {"a": 7.484, "c": 20.214}, "sites": [["Na", "3a", 0, 0, 0], ["Na", "3a", 0, 0, 0.4994], ["Li", "3a", 0, 0, 0.6996], ["Ac", "3a", 0, 0, 0.198], ["Br", "9b", 0.029, 0.6878, 0.7673], ["Br", "9b", 0.0394, 0.3685, 0.2723]]}}, "values": {"formation_energy_eV_per_atom": -1.941, "energy_above_hull_meV_per_atom": 83, "cohesive_energy_eV_per_atom": 3.6, "band_gap_eV": 5.22, "gap_is_direct": true, "least_direct_gap_eV": 5.22, "density_g_per_cm3": 4.09, "volume_Å3_per_atom": 30.82, "magnetic_order": "none", "formation_energy_with_spin_orbit_eV_per_atom": -1.937, "band_gap_with_spin_orbit_eV": 5.07, "least_direct_gap_with_spin_orbit_eV": 5.07, "dimensions_of_bonding": 3, "is_polar": true, "nearest_neighbours_Å": {"Li–Br": 2.75, "Na–Br": 2.86, "Ac–Br": 3.01}, "neighbours": {"Na1": "6 Br (3 at 2.86 and 3 at 3.03 Å) [NaBr₆ octahedron, angles 81 to 102°]", "Na2": "6 Br (3 at 2.91 and 3 at 3.01 Å) [NaBr₆ octahedron, angles 77 to 101°]", "Li": "6 Br (3 at 2.75 and 3 at 2.86 Å) [LiBr₆ octahedron, angles 82 to 99°]", "Ac": "6 Br (3 at 3.01 and 3 at 3.06 Å) [AcBr₆ octahedron, angles 83 to 99°]", "Br1": "1 Li at 2.75 Å, 2 Na at 2.91 and 3.03 Å and 1 Ac at 3.06 Å", "Br2": "2 Na at 2.86 and 3.01 Å, 1 Li at 2.86 Å and 1 Ac at 3.01 Å"}, "shortest_distances_of_other_pairs_Å": {"Na–Ac": 3.89, "Na–Li": 3.95}, "lowest_mixture_of_other_formulas": [{"formula": "AcBr3", "space_group": "P6_3/m", "share_of_atoms": 0.4, "formation_energy_eV_per_atom": -2.394, "structure_is_from": "the Materials Project"}, {"formula": "NaBr", "space_group": "Fm-3m", "share_of_atoms": 0.4, "formation_energy_eV_per_atom": -1.8, "structure_is_from": "the Materials Project"}, {"formula": "LiBr", "space_group": "Fm-3m", "share_of_atoms": 0.2, "formation_energy_eV_per_atom": -1.736, "structure_is_from": "the Materials Project"}], "energy_above_that_mixture_meV_per_atom": 83}, "notes_on_the_results": {"notes": ["Through its 6 Br, Na1 shares a face with 1 Ac, edges with 3 Li, and corners with 6 Na (Na–Br–Na 128 to 134°) and 3 Ac. Through its 6 Br, Na2 shares a face with 1 Li, edges with 3 Ac, and corners with 6 Na (Na–Br–Na 128 to 134°) and 3 Li. Through its 6 Br, Li shares a face with 1 Na, edges with 3 Na, and corners with 3 Na and 6 Ac. Through its 6 Br, Ac shares a face with 1 Na, edges with 3 Na, and corners with 3 Na and 6 Li.", "No moments survive from a start with parallel spins.", "The band gap is direct, at Γ."]}, "run_times": {"relaxation_and_ground_state": ["The learned potential PET-MAD, first guess at the structure, which DFT may not use (10 atoms): 17 s on 4 vCPUs (AMD EPYC).", "r²SCAN+rVV10 single point, 3 runs (10 atoms): from 32 s (5×5×5 k-mesh) to 72 s (3×3×3 k-mesh, spin-polarised) on 4 vCPUs (Intel Xeon), summing to 2.6 min.", "r²SCAN+rVV10 relaxation (10 atoms, 3×3×3 k-mesh, 6 steps): 1.7 min on 4 vCPUs (Intel Xeon).", "r²SCAN+rVV10 single point with band energies, 2 runs (10 atoms, 3×3×3 k-mesh): 23 s (bands at 3 k-points) and 48 s (bands at 40 k-points) on 4 vCPUs (Intel Xeon).", "r²SCAN+rVV10+SOC single point with band energies, 2 runs (10 atoms, 25 k-points): 38 s (bands at 9 k-points) and 2.7 min (with a search for the band edges over many further k-points) on 16 vCPUs (Intel Xeon).", "Together these used 76 vCPU-minutes."]}}